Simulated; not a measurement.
{"formula": "CsPbI2Br", "space_group": "Pnma", "property": "the band gap in LAK, TASK, mTASK or HLE17, semilocal stand-ins for a hybrid", "method": {"name": "a meta-GGA made for gaps, starting from the crystal as relaxed in r²SCAN+rVV10", "program": "VASP 6.6.1", "settings": {"functional": "TASK"}, "run_in": "TASK", "in_general": "Each meta-GGA is self-consistent on the ground state's structure and magnetic order, without spin–orbit coupling. Against measured gaps, our mean signed errors for s–p semiconductors and for insulators over 4.5 eV were: TASK +0.1 and −0.5 eV, mTASK +0.4 and +0.5, LAK −0.2 and −2.4, HLE17 −0.3 and −1.7, and r²SCAN −0.6 and −2.5. All were low for oxides with empty d shells, and TASK averaged −0.7 in oxides and fluorides. VASP gives the levels, and our own scripts find the band edges. Any check in GPAW calls Libxc through a wrapper of our own for LAK and HLE17, and makes some of its PAW files afresh.", "caveats": ["With Tl, Pb or Bi, TASK's gaps lay 0.9 eV over the measured ones on average in our 15 tests, partly for want of spin–orbit coupling.", "The real perovskite has I and Br mixed. This is an ordered model of it."]}, "notes": ["With Tl, Pb or Bi, TASK's gaps lay 0.9 eV over the measured ones on average in our 15 tests, partly for want of spin–orbit coupling."], "structure": {"cell": {"a": 8.96, "b": 11.59, "c": 8.555}, "sites": [["Cs", "4c", 0.0803, 0.25, 0.5038], ["Pb", "4a", 0, 0, 0], ["I", "8d", 0.2025, 0.5485, 0.6979], ["Br", "4c", 0.4802, 0.25, 0.5877]], "relaxed_in": "r²SCAN+rVV10", "starting_structure": "a guess, made by putting Br on a third of the I sites of the black orthorhombic CsPbI3 from the Crystallography Open Database"}, "values": {"band_gap_in_TASK_in_eV": 2.93, "excess_of_the_least_direct_gap_over_the_band_gap_in_TASK_in_eV": 0}, "notes_on_the_results": {"notes": ["Band gap in TASK, by VASP, on the structure that r²SCAN+rVV10 gave: 2.93 eV, direct, at Γ.", "Band gap in r²SCAN+rVV10 itself, by our DFT code in the ground state: 2.13 eV, direct, at Γ."]}, "run_times": {"this_calculation": ["VASP, TASK ground state and band-edge search (20 atoms, 18 k-points): 22 min on 16 vCPUs (AMD EPYC)."]}}